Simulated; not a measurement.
{"formula": "CoAuGe2", "space_group": "R-3m", "property": "orbital make-up of the electronic states", "method": {"name": "r²SCAN, with Löwdin's projections of the states", "program": "our DFT code", "known_error": "In our tests on 61 crystals, our DFT code and VASP agreed within 0.05 eV on a centre and 1 point on a share nine times in ten, but another choice of orbitals often changes a share by 10 to 60% of itself, and typically moves a centre by 0.1 eV, or by 0.3 for an early metal's d and 0.7 for a metal's p."}, "notes": ["Our DFT code projects the states on free atoms' orbitals, made orthogonal by Löwdin's method, and our own script averages over energy, so counts and shares are approximate.", "A shell's centre is the mean energy of the middle 80% of its filled states, over all its element's atoms, and its marks are the means around their 10% and 90% points. Its count includes its share of the bonds, so a formally empty shell has one too.", "Energies are from the Fermi level, and states are counted down to −12 eV, or −17 for Ge 4s and Ge 4p. A shell may have gaps between its marks, so its centre is a mean and needn't be a level. Weight in a distant band can pull a mark far out, and the centre too.", "Densities of states are of both spins, and are converged to about 5%, except beside narrow peaks and in dips. Those at the Fermi level are averaged over about 0.1 eV, so beside a steep edge they take in its tail.", "The rest of the states lies in shells that aren't named, such as most elements' outer s, or in no orbital, as between the atoms. Most metals' empty p shells aren't projected on, so their neighbours' counts and shares take in part of that weight.", "These states are calculated without spin–orbit coupling, which would split Au 5d.", "The remaining notes are on the crystal's structure and ground state.", "r²SCAN puts the magnetic metals Cr, Fe and Co too low in energy beside many of their compounds, so one that has been made can seem unstable, most of all where that element is among its competing phases.", "r²SCAN can give a metal moments that are too large, or that the real one lacks, and can choose the wrong order."], "values": {"filled_shells": {"Co 3d": {"electrons_per_atom": 7.9, "centre_eV": -2.21, "lower_mark_eV": -4.1, "upper_mark_eV": -0.8}, "Au 5d": {"electrons_per_atom": 9.6, "centre_eV": -4.34, "lower_mark_eV": -5.8, "upper_mark_eV": -2.6}, "Ge 4s": {"electrons_per_atom": 1.6, "centre_eV": -8.51, "lower_mark_eV": -11.6, "upper_mark_eV": -2.7}, "Ge 4p": {"electrons_per_atom": 2.7, "centre_eV": -3.86, "lower_mark_eV": -8.7, "upper_mark_eV": -0.8}}, "states_at_the_fermi_level_per_eV_per_atom": 0.38, "mean_states_per_eV_per_atom_in_ranges_from_the_fermi_level": {"−1.5 to 0 eV": 0.65, "−0.3 to 0 eV": 0.45, "0 to 0.3 eV": 0.37, "0 to 1.5 eV": 0.37}, "shares_at_the_fermi_level_percent": {"Co 3d": 54, "Ge 4p": 26, "Au 5d": 9, "Ge 4s": 3, "the rest": 8}, "states_at_the_fermi_level_per_eV_per_atom_of_its_element": {"Co 3d": 0.82, "Au 5d": 0.13, "Ge 4s": 0.026, "Ge 4p": 0.2}}, "structure": {"cell": {"a": 2.974, "c": 25.179}, "sites": [["Co", "3a", 0, 0, 0], ["Au", "3b", 0, 0, 0.5], ["Ge", "6c", 0, 0, 0.4008]], "relaxed_in": "r²SCAN", "starting_structure": "a calculated one from the Alexandria database"}, "ground_state": {"method": "r²SCAN", "program": "our DFT code", "energy_above_hull_meV_per_atom": 144, "magnetic_order": "antiferromagnetic"}, "notes_on_the_results": {"notes": ["Within 1.5 eV of the Fermi level the density of states, per eV and atom and averaged over about 0.1 eV, is highest (1.01) at the lower end of that range. Within 1.5 eV of the Fermi level it is lowest (0.26) at +0.35 eV."]}, "run_times": {"this_property": ["Our DFT code, r²SCAN single point with density of states (8 atoms, 14×14×14 k-mesh, 25×25×25 k-mesh for the density of states, spin-polarised): 2.6 min on 16 vCPUs (AMD EPYC)."]}}